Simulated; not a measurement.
{"formula": "Rb4PbO4", "space_group": "P-1", "property": "spin–orbit splittings at the band edges", "method": {"name": "r²SCAN with spin–orbit coupling", "program": "dft", "known_error": "In our tests on 11 semiconductors with no atom heavier than tellurium, r²SCAN's split-off energies were typically 5% under the measured ones (in Carrier and Wei, arXiv:cond-mat/0403409), while its gaps are usually too narrow, and its spin splittings have had only one test against measurement (Sakano et al., arXiv:1205.3005)."}, "notes": ["The bands, and so the gap, were made self-consistent with spin–orbit coupling, with no atom moved.", "The crystal has an inversion, which with time reversal keeps every level twofold, so no band's spins are split.", "Coordinates of k are in the reciprocal axes of the conventional cell.", "The remaining notes are on the crystal's structure and ground state.", "The gap in r²SCAN is typically 20 to 30% too narrow, by our tests."], "values": {"r²SCAN_gap_without_the_coupling_eV": 2.15, "r²SCAN_gap_with_the_coupling_eV": 2.16, "valence_top_at": "zone-boundary point k = (0.5, 0.5, 0)", "conduction_bottom_at": "Γ", "valence_spin_splitting_meV": 0, "valence_spin_splitting_coefficient_α_eV_Å": 0, "conduction_spin_splitting_meV": 0, "conduction_spin_splitting_coefficient_α_eV_Å": 0}, "structure": {"cell": {"a": 6.861, "b": 6.887, "c": 10.253, "alpha": 71.52, "beta": 78.94, "gamma": 66.95}, "sites": [["Rb", "2i", 0.2168, 0.4636, 0.1191], ["Rb", "2i", 0.2407, 0.2627, 0.5303], ["Rb", "2i", 0.2513, 0.9164, 0.3333], ["Rb", "2i", 0.2774, 0.0077, 0.9407], ["Pb", "2i", 0.2789, 0.6544, 0.7466], ["O", "2i", 0.0319, 0.8008, 0.8794], ["O", "2i", 0.121, 0.6645, 0.5893], ["O", "2i", 0.4648, 0.3413, 0.8545], ["O", "2i", 0.4707, 0.8457, 0.6899]], "relaxed_in": "r²SCAN", "starting_structure": "a calculated one from the Materials Cloud three-dimensional crystals database, as copied in the data set Massive Atomic Diversity"}, "ground_state": {"method": "r²SCAN", "program": "dft", "energy_above_hull_meV_per_atom": 0, "magnetic_order": "none"}, "notes_on_the_results": {"notes": ["Without the coupling, neither edge is a threefold level that lies clear of the other bands, so no split-off energy is given."]}, "run_times": {"this_property": ["r²SCAN+SOC single point with band energies (18 atoms, 24 k-points, with a search for the band edges over many further k-points): 25 s on 16 vCPUs (AMD EPYC)."]}}